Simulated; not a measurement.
{"formula": "V2Mn3Ga3", "space_group": "Immm", "property": "magnetic ground state among collinear orders", "method": {"name": "r²SCAN", "program": "dft", "known_error": "On metals of V to Ni other than oxides and halides in our tests, it told rightly whether a magnet has a net moment or is an antiferromagnet in 82 of 96, made strong magnets' net moments 14% too large on average, and gave moments to 13 of 22 that have no magnetic order. Its competing phases and elements may have used any of our builds. Put on one zero, their energies agreed within 0.13 meV per atom in nine of ten, but about one magnetic run in fifty ended in another state."}, "notes": ["The moments are spins alone, and a site's is that within a sphere whose radius is about 0.4 of its atom's shortest bond.", "A label such as Mn1 counts that element's sites, in the structure's order.", "The polarisation is averaged over about 0.1 eV.", "Moments that are too large can reverse the polarisation's sign, as they do in iron.", "In our tests r²SCAN made most magnetic metals' net moments too large, a few by over half. A weak moment can be several times too large, and even a large one may not be real.", "r²SCAN's large moments on Mn made several metals' volumes over 5% too large in our tests."], "caution": "Some of these results are doubtful; see the notes after them.", "structure": {"cell": {"a": 3.269, "b": 4.175, "c": 16.523}, "sites": [["V", "4i", 0, 0, 0.2556], ["Mn", "2a", 0, 0, 0], ["Mn", "4j", 0.5, 0, 0.3757], ["Ga", "2c", 0.5, 0.5, 0], ["Ga", "4j", 0.5, 0, 0.1312]], "relaxed_in": "r²SCAN", "starting_structure": "a calculated one from the Alexandria database"}, "values": {"magnetic_order": "ferrimagnetic", "kind_of_order_is_decided_in_this_method": false, "net_moment_μB_per_formula_unit": 3.51, "magnetisation_T": 0.36, "site_moments_μB": {"V": [1.55, -1.59], "Mn1": 3.58, "Mn2": [3.37, -3.32], "Ga1": -0.04, "Ga2": [0.01, -0.07]}, "spin_polarisation_at_fermi_level_percent": 1, "list_of_orders": [{"order": "the ground state's order (spins opposed in all of the Mn2–V pairs at 2.57 Å, all of the V–V pairs at 2.66 Å and half of the Mn1–Mn2 pairs at 2.93 Å)", "energy_meV_per_magnetic_atom": -129}, {"order": "spins opposed in all of the Mn2–V pairs at 2.57 Å, none of the V–V pairs at 2.66 Å and all of the Mn1–Mn2 pairs at 2.93 Å (0.7 μB on V)", "energy_meV_per_magnetic_atom": -10.9}, {"order": "parallel spins on Mn1 and Mn2 with V opposed (0.7 μB on V)", "energy_meV_per_magnetic_atom": 0}]}, "ground_state": {"method": "r²SCAN", "program": "dft", "energy_above_hull_meV_per_atom": 32}, "notes_on_the_results": {"notes": ["By their coarse meshes of k-points, the list's energies can be several meV off.", "The magnetic order is undecided, since the lowest states are too close to rank with confidence. One of them has opposed spins and no net moment, and the values are for another. Spins are opposed in all of the Mn2–V pairs at 2.57 Å and in all of the V–V pairs at 2.66 Å.", "This is the lowest state found from 21 collinear starts. The list's distances and energies, per V or Mn atom, are from rougher runs with fewer k-points, on one structure close to the final one. With the two compared states relaxed and with the full k-points, this state lies 119 meV per V or Mn atom below the state whose large Mn spins are parallel. The list leaves out further states, from +44 up.", "In its magnetic order, a distortion shifts atoms by up to 0.03 Å, which is averaged out in the structure that is given."]}}